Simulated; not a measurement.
{"formula": "V3O5F", "space_group": "Pc", "property": "relaxed structure and formation energy", "method": {"name": "r²SCAN+U (U = 1 eV on V)", "program": "dft", "known_error": "On oxides and halides with a U in our tests, it missed measured formation enthalpies by 0.03 eV per atom and volumes by 1% on average. Its competing phases and elements may have used any of our builds. Put on one zero, their energies agreed within 0.13 meV per atom in nine of ten, but about one magnetic run in fifty ended in another state."}, "notes": ["A learned potential took the relaxation's first steps, and DFT finished it. No distortion of lower symmetry was looked for, except any that an order of spins or orbitals brings, so the crystal may be unstable against one.", "The hull is built from a list of measured and predicted phases of these elements, in the same method. Most of those were relaxed by a learned potential and then loosely by DFT, which in a few left the potential's cell as it was.", "The energies of the metals with a U, and of O₂, F₂ and Cl₂, each have a shift that is fitted to measured formation enthalpies.", "In our tests on fluorides of Cr and Co, the method favoured the metal's higher valence by about 0.2 eV per metal atom, which bears on the energy above the hull.", "A label such as V1 counts that element's sites, in the structure's order.", "The formation energy is relative to V's fitted energy, O₂'s fitted energy and F₂'s fitted energy.", "In our tests on oxides, the gap in r²SCAN with a U missed measured ones by 0.5 eV on average, and was about as often too wide as too narrow.", "r²SCAN+U can choose the wrong magnetic order, or give one to a crystal that really has none."], "caution": "Some of these results are doubtful; see the notes after them.", "structure": {"cell": {"a": 4.497, "b": 4.499, "c": 10.104, "beta": 116.05}, "sites": [["V", "2a", 0, 0.2136, 0], ["V", "2a", 0.2883, 0.2563, 0.3237], ["V", "2a", 0.6469, 0.2429, 0.6813], ["O", "2a", 0.2666, 0.0602, 0.4999], ["O", "2a", 0.3225, 0.4492, 0.1597], ["O", "2a", 0.6016, 0.058, 0.8364], ["O", "2a", 0.9147, 0.0395, 0.1591], ["O", "2a", 0.9889, 0.4463, 0.8376], ["F", "2a", 0.6668, 0.4608, 0.5023]], "relaxed_in": "r²SCAN+U (U = 1 eV on V)", "before_relaxation": {"source": "a calculated one from the Materials Project", "space_group": "Pc", "cell": {"a": 4.572, "b": 4.575, "c": 10.316, "beta": 116.26}, "sites": [["V", "2a", 0, 0.2177, 0], ["V", "2a", 0.2889, 0.2497, 0.3257], ["V", "2a", 0.6419, 0.2486, 0.6798], ["O", "2a", 0.2746, 0.0556, 0.5012], ["O", "2a", 0.3337, 0.455, 0.1587], ["O", "2a", 0.6112, 0.0542, 0.8355], ["O", "2a", 0.9208, 0.0433, 0.1589], ["O", "2a", 0.997, 0.4407, 0.836], ["F", "2a", 0.6724, 0.4544, 0.4997]]}}, "values": {"formation_energy_eV_per_atom": -2.606, "energy_above_hull_meV_per_atom": 0, "band_gap_eV": 0.56, "gap_is_direct": false, "least_direct_gap_eV": 0.6, "density_g_per_cm3": 4.55, "volume_Å3_per_atom": 10.2, "magnetic_order": "ferromagnetic", "kind_of_order_is_decided_in_this_method": true, "net_moment_μB_per_formula_unit": 4.0, "dimensions_of_bonding": 3, "is_polar": true, "nearest_neighbours_Å": {"V–O": 1.72, "V–F": 2.07}, "neighbours": {"V1": "5 O (1 at 1.72 and 4 at 1.93 to 1.97 Å) and 1 F at 2.10 Å [VO₅F octahedron, uneven bonds, angles 79 to 98°]", "V2": "5 O at 1.94 to 2.03 Å and 1 F at 2.07 Å [VO₅F octahedron, angles 77 to 102°]", "V3": "5 O at 1.83 to 2.05 Å and 1 F at 2.09 Å [VO₅F octahedron, uneven bonds, angles 76 to 103°]", "O1": "3 V (1 at 1.72, 1 at 2.03 and 1 at 2.05 Å)", "O2, O3, O4 and O5": "3 V at 1.83 to 2.02 Å", "F": "3 V (1 at 2.07, 1 at 2.09 and 1 at 2.10 Å)"}, "shortest_distances_of_other_pairs_Å": {"V–V": 2.9}, "lowest_mixture_of_other_formulas": [{"formula": "V2O3F", "space_group": "Imma", "share_of_atoms": 0.667, "formation_energy_eV_per_atom": -2.67, "structure_is_from": "the Materials Project"}, {"formula": "VO2", "space_group": "P2_1/c", "share_of_atoms": 0.333, "formation_energy_eV_per_atom": -2.465, "structure_is_from": "our own calculations"}], "energy_above_that_mixture_meV_per_atom": -4}, "notes_on_the_results": {"notes": ["Through its 5 O and 1 F, each V shares edges with 2 V, and corners with 8 V (V–O/F–V 124 to 139°).", "Another structure of this formula, one from the Materials Project in space group Pmn2_1, lies 3 meV per atom below the crystal, which counts as a tie, and has nearly the same volume.", "Occupations of the d shells' natural orbitals, out of 1 for each spin, with U = 1 eV on V: V1, majority 0.96, 0.36, 0.30, 0.28, 0.25 and minority 0.28 × 2, 0.18, 0.17, 0.09; V2, majority 0.97, 0.89, 0.31, 0.21, 0.17 and minority 0.23, 0.19, 0.11, 0.08, 0.06; V3, majority 0.97, 0.37, 0.33, 0.28, 0.27 and minority 0.28, 0.25, 0.16, 0.15, 0.08.", "The electrons with a U may settle in several states, and this is the lowest that a search found in this cell.", "The band gap is indirect, from the zone-boundary point k = (0.5, 0, 0) to a point near k = (0.14, 0.22, −0.28). Both edges of the gap belong to the majority spin. The least direct gap within one spin lies at the zone-boundary point k = (0.5, 0, 0). Here k is in the reciprocal axes of the conventional cell."]}, "run_times": {"relaxation_and_ground_state": ["The learned potential PET-OMat, first guess at the structure, which DFT may not use (18 atoms): 10 s on 4 vCPUs (AMD EPYC).", "r²SCAN+U single point, 9 runs (18 atoms): from 13 s (32 k-points, spin-polarised, light settings) to 35 s (64 k-points, spin-polarised, light settings) on 4 vCPUs (AMD EPYC), summing to 3.9 min.", "r²SCAN+U single point, 31 runs (spin-polarised): from 11 s (36 atoms, 32 k-points, light settings) to 44 s (72 atoms, 16 k-points, light settings) on 16 vCPUs (AMD EPYC), summing to 9.5 min.", "r²SCAN+U search for the lowest filling of the orbitals, 2 runs (18 atoms, 18 k-points, spin-polarised, light settings): 20 s to 3.6 min each on 4 vCPUs (AMD EPYC).", "r²SCAN+U relaxation, 8 runs (18 atoms): from 27 s (196 k-points, spin-polarised, 2 steps) to 62 s (100 k-points, spin-polarised, 12 steps) on 16 vCPUs (AMD EPYC), summing to 5.8 min.", "r²SCAN+U single point with band energies, 2 runs (18 atoms, 196 k-points, spin-polarised): 29 s (bands at 46 k-points) and 55 s (bands at 198 k-points) on 16 vCPUs (AMD EPYC).", "Together these used 5.0 vCPU-hours."]}}